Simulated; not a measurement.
{"formula": "Ag2CuPTe4", "space_group": "I-4", "property": "lattice thermal conductivity", "of": {"temperature_K": 600}, "method": {"name": "the phonons' Boltzmann equation with three-phonon, four-phonon and isotope scattering but none by electrons, and wave-like tunnelling between branches, on forces from r²SCAN+rVV10", "program": "The DFT code, phono3py 4.13 and FourPhonon 1.3, with our own scripts for the force constants", "known_error": "In our tests near 300 K, some in PBEsol, crystals that were too anharmonic for this method or had imaginary modes came out at 0.3 to 4 times the measured value."}, "notes": ["Ag and Cu are ordered here on sites with like surroundings, over which a real sample may mix them at random. The conductivity is the ordered model's. Scattering by disorder is left out, so the disordered alloy's may be several times lower, above all where it mixes unlike masses.", "An element's sites are numbered in the order in which the structure lists them.", "The supercells' electrons are smeared by 0.2 eV, which weakens any anomaly that comes from the Fermi surface.", "Wavevectors q are in the reciprocal axes of the conventional cell.", "The values leave out spin–orbit coupling.", "The remaining notes are on the crystal's structure and ground state.", "r²SCAN+rVV10 puts Cu's and Ag's filled d levels too high, so such a compound's gap is typically 0.6 to 1.1 eV too narrow, and can close."], "caution": "Some of these results are doubtful; see the notes after them.", "structure": {"cell": {"a": 6.273, "c": 11.466}, "sites": [["Ag", "2a", 0, 0, 0], ["Ag", "2c", 0, 0.5, 0.25], ["Cu", "2b", 0, 0, 0.5], ["P", "2d", 0, 0.5, 0.75], ["Te", "8g", 0.2169, 0.2558, 0.6222]], "relaxed_in": "r²SCAN+rVV10", "starting_structure": "a calculated one from the Alexandria database"}, "values": {"conductivity_W_per_m_K": null}, "ground_state": {"method": "r²SCAN+rVV10", "program": "dft", "energy_above_hull_meV_per_atom": 88, "magnetic_order": "none"}, "notes_on_the_results": {"notes": ["The conductivity isn't settled, since in displacements as large as thermal motion's at 600 K the cubic forces are 36.7% of the harmonic ones, and we trust force constants of the lattice at rest only up to 30%. The fitted force constants give no imaginary phonon.", "Its phonons' widths are on average 17.2% of their frequencies, counting none as over 100%, where we trust this perturbation theory only up to 8%. Without four-phonon scattering, whose calculated rates are unsure once they are so high, the mean width would be 9.9%. The solution itself came to 0.33 W/(m K), as a mean over directions. That and the figures below may be far off, and count as no values. In our tests, crystals that were too anharmonic mostly came out at 0.4 to 0.9 times their measured conductivities, but CuI at 4 times. The force constants were fitted to the forces in 178 randomly displaced supercells, without the long-range forces of Born charges, which need a gap.", "By direction, the solution came to 0.34 W/(m K) in the plane of a and b, and 0.30 along c.", "In r²SCAN+rVV10 the crystal has no gap, or one of under 0.1 eV. Heat that electrons carry, which is most of a good metal's, is left out, and so is their scattering of phonons. In our test, InAs, InSb and black phosphorus, whose calculated gaps are under 0.1 eV, came within 13% of their measured conductivities. Cu, TiC and θ-TaN came within 15% of the lattice's part in published calculations that have that scattering, but W was 4 times as high. Al was about 2 to 3.5 times as high as published even without it. TiN, HfN, TaC and NbC, which were checked for their high values, were 4 to 9 times as high as published lattice parts.", "The heat capacity is 1.45 MJ/(m³ K). In displacements as large as classical thermal motion's, the cubic forces are 37% of the harmonic ones. The strongest bonds set that figure, which says little of a loosely held atom. Over all the modes, most of which carry little heat, the phonons' widths are on average 17.2% of their frequencies, and would be 9.9% without four-phonon scattering. Four-phonon collisions make 37% of the scattering of those that carry the heat.", "Half of the heat is carried by phonons below 28 cm⁻¹, and nine tenths below 89, in a spectrum that reaches 311 and whose widest gap runs from 183 to 291. Half is carried by free paths of over 1.7 nm, in modes that hold 1.9% of the heat capacity. Half is carried by phonons that are faster than 1.4 km/s, and half by those that live longer than 1.4 ps. These medians follow whichever modes still carry the heat, so more scattering can raise them.", "By frequency, in steps of 20 cm⁻¹ from zero, the shares of the heat are 26, 39, 9, 10, 8 and 3%, with 4% above 120. By branch, counted from the lowest at each wavevector, the first 6 carry 13, 12, 9, 6, 27 and 5%, and the other 18 together 27%.", "These are the 8 modes with the largest shares of the heat on this mesh of 1,210 wavevectors, each with its number of equivalent wavevectors, its frequency, speed and lifetime, and their joint share: branch 5 at q = (0, 0, 1/5), ×2, 18 cm⁻¹, 3.0 km/s, 24 ps, 9.0%; branch 5 at q = (1/11, 0, 1/5), ×8, 26 cm⁻¹, 3.2 km/s, 4.8 ps, 6.1%; branch 5 at q = (1/11, 1/11, 0), ×4, 25 cm⁻¹, 3.4 km/s, 4.7 ps, 3.2%; branch 5 at q = (1/11, 1/11, 1/5), ×8, 32 cm⁻¹, 3.2 km/s, 1.9 ps, 2.1%; branch 1 at q = (1/11, 0, 1/5), ×8, 9 cm⁻¹, 1.2 km/s, 12 ps, 2.0%; branch 2 at q = (1/11, 0, 0), ×4, 10 cm⁻¹, 1.9 km/s, 8.3 ps, 1.9%; branch 5 at q = (2/11, 0, 0), ×4, 32 cm⁻¹, 3.0 km/s, 2.9 ps, 1.4%; branch 1 at q = (1/11, 0, 0), ×4, 8 cm⁻¹, 1.6 km/s, 7.8 ps, 1.3%. The modes nearest Γ also stand for the longer waves that the mesh misses, so their shares, and those of the lowest frequencies, depend on the mesh. The four-phonon rates are sampled at random, so the lifetime and share of a mode that is scattered mostly that way can be far off.", "It would be 47% higher without four-phonon scattering, the same with one isotope of each element, and 1% lower by relaxation times, which treat every collision as resisting the flow. Tunnelling between modes gives 51% of it, or 0.17 W/(m K), which is left out of the shares of the heat above. Our own correction for the longest sound waves, which phono3py's mesh samples poorly, gives 6% of the conductivity. In grains of 100 nm, whose walls scatter every phonon, it is 0.32 W/(m K), or 97% as much. Of the heat in those grains, tunnelling aside, half is carried below 31 cm⁻¹ and nine tenths below 92, and the lowest three branches carry 35%. With the bulk crystal's tunnelling, the conductivity within such a grain is 0.34 W/(m K) along a, 0.34 along b and 0.27 along c. Tunnelling isn't calculated again for the mean values without four-phonon scattering, with one isotope of each element and in grains, but is held at 0.17 W/(m K).", "By the fitted force constants, the lowest optical mode at Γ is 14 cm⁻¹, moving the atoms mostly perpendicular to c, with 49% of its kinetic energy on Ag (30% on Ag2 and 18% on Ag1) and 45% on Te; and the lowest mode of the waves that double the cell, at the zone-boundary point q = (0, 0, 1), is 22 cm⁻¹, moving the atoms mostly perpendicular to c, with 50% of its kinetic energy on Ag (25% on Ag1 and 25% on Ag2) and 47% on Te. Under 40 cm⁻¹ the fit can be off by tens of cm⁻¹, and can hide a weak instability.", "At 600 K its phonons are strongly damped. Heat then also shifts their frequencies, which is left out, and can change the value by a third or more.", "A separate calculation of its harmonic spectrum, by frozen waves, found no imaginary mode at its own wavevectors."]}, "run_times": {"this_property": ["Drawing of randomly displaced supercells: 1 s on 4 vCPUs (AMD EPYC).", "r²SCAN+rVV10 single point, 182 runs: from 18 s (32 atoms, 16 k-points) to 93 s (40 atoms, 60 k-points) on 16 vCPUs, summing to 96 min.", "phono3py and FourPhonon, phonon Boltzmann transport with three-phonon scattering and randomly sampled four-phonon processes, after a fit of force constants to given forces (8 atoms, 1,210 three-phonon q-points): 2.8 min on 16 vCPUs (AMD EPYC).", "Together these used 26 vCPU-hours."]}}